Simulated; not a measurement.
{"formula": "NaBeCrSe3", "space_group": "Cmcm", "property": "relaxed structure and formation energy", "method": {"name": "r²SCAN", "program": "dft", "known_error": "On compounds other than oxides and halides in our tests, it missed measured formation enthalpies by 0.06 eV per atom and volumes by 1.6% on average. Its competing phases and elements may have used any of our builds. Put on one zero, their energies agreed within 0.13 meV per atom in nine of ten, but about one magnetic run in fifty ended in another state."}, "notes": ["A learned potential took the relaxation's first steps, and DFT finished it. No distortion of lower symmetry was looked for, except any that an order of spins or orbitals brings, so the crystal may be unstable against one.", "The hull is built from a list of measured and predicted phases of these elements, in the same method. Most of those were relaxed by a learned potential and then loosely by DFT, which in a few left the potential's cell as it was.", "In our tests the cohesive energies of 22 transition metals missed by 0.4 eV per atom on average, and a compound carries its elements' errors in proportion.", "A label such as Se1 counts that element's sites, in the structure's order.", "Our list of phases has no other structure of this formula, so none was compared.", "r²SCAN can choose the wrong magnetic order, or give one to a crystal that really has none."], "caution": "Some of these results are doubtful; see the notes after them.", "structure": {"cell": {"a": 3.695, "b": 13.374, "c": 9.804}, "sites": [["Na", "4c", 0, 0.25, 0.25], ["Be", "4c", 0, 0.5331, 0.25], ["Cr", "4a", 0, 0, 0], ["Se", "4c", 0, 0.9314, 0.25], ["Se", "8f", 0, 0.3768, 0.5618]], "relaxed_in": "r²SCAN", "before_relaxation": {"source": "a calculated one from the Open Quantum Materials Database", "space_group": "Cmcm", "cell": {"a": 3.679, "b": 13.527, "c": 9.709}, "sites": [["Na", "4c", 0, 0.2499, 0.25], ["Be", "4c", 0, 0.5327, 0.25], ["Cr", "4a", 0, 0, 0], ["Se", "4c", 0, 0.9314, 0.25], ["Se", "8f", 0, 0.3768, 0.5599]]}}, "values": {"formation_energy_eV_per_atom": -0.985, "energy_above_hull_meV_per_atom": 64, "cohesive_energy_eV_per_atom": 3.64, "band_gap_eV": 1.09, "gap_is_direct": false, "least_direct_gap_eV": 1.21, "density_g_per_cm3": 4.4, "volume_Å3_per_atom": 20.18, "magnetic_order": "antiferromagnetic", "kind_of_order_is_decided_in_this_method": true, "net_moment_μB_per_formula_unit": 0.0, "dimensions_of_bonding": 3, "is_polar": false, "nearest_neighbours_Å": {"Be–Se": 2.2, "Cr–Se": 2.55, "Na–Se": 3.05}, "neighbours": {"Na": "8 Se (2 at 3.05, 4 at 3.11 and 2 at 3.50 Å) and 2 Be at 3.44 Å", "Be": "4 Se (2 at 2.20 and 2 at 2.29 Å) [BeSe₄ tetrahedron, angles 107 to 114°]", "Cr": "6 Se (4 at 2.55 and 2 at 2.62 Å) [CrSe₆ octahedron]", "Se1": "2 Be at 2.29 Å (107° apart), 2 Cr at 2.62 Å and 2 Na at 3.05 Å", "Se2": "1 Be at 2.20 Å, 2 Cr at 2.55 Å and 3 Na (2 at 3.11 and 1 at 3.50 Å)"}, "shortest_distances_of_other_pairs_Å": {"Be–Cr": 3.1, "Na–Na": 3.69, "Be–Be": 3.69, "Cr–Cr": 3.69}, "lowest_mixture_of_other_formulas": [{"formula": "NaCrSe2", "space_group": "R-3m", "share_of_atoms": 0.667, "formation_energy_eV_per_atom": -1.105, "structure_is_from": "the Materials Project"}, {"formula": "BeSe", "space_group": "F-43m", "share_of_atoms": 0.333, "formation_energy_eV_per_atom": -0.939, "structure_is_from": "the Materials Project"}], "energy_above_that_mixture_meV_per_atom": 64}, "notes_on_the_results": {"notes": ["Through its 8 Se, Na shares faces with 2 Na, edges with 4 Na, 3 Be and 6 Cr, and corners with 4 Be and 4 Cr. Through its 4 Se, Be shares edges with 3 Na and 4 Cr, and corners with 4 Na and 2 Be (Be–Se–Be 107°). Through its 6 Se, Cr shares edges with 6 Na, 4 Be and 2 Cr, and corners with 4 Na and 2 Cr (Cr–Se–Cr 139°).", "The formation energy is relative to bcc Na, hcp Be, antiferromagnetic bcc Cr and trigonal Se.", "The band gap is indirect, from the zone-boundary point k = (0, 1, 0) to the zone-boundary point k = (0.5, 0.5, 0). The least direct gap lies at the zone-boundary point k = (0, 1, 0). Here k is in the reciprocal axes of the conventional cell.", "Without a U, the gap in r²SCAN of a compound with moments on an open d shell can be several times too narrow."]}, "run_times": {"relaxation_and_ground_state": ["The learned potential PET-OMat, first guess at the structure, which DFT may not use (12 atoms): 11 s on 4 vCPUs (Intel Xeon).", "r²SCAN single point, 8 runs (12 atoms): from 6 s (81 k-points, light settings) to 28 s (80 k-points, spin-polarised, light settings) on 4 vCPUs (Intel Xeon), summing to 2.9 min.", "r²SCAN single point, 10 runs (spin-polarised): from 6 s (24 atoms, 40 k-points, light settings) to 32 s (48 atoms, 32 k-points, light settings) on 16 vCPUs, summing to 2.3 min.", "r²SCAN relaxation (12 atoms, 96 k-points, spin-polarised, 6 steps): 16 s on 16 vCPUs (Intel Xeon).", "r²SCAN single point with band energies, 2 runs (12 atoms, 160 k-points, spin-polarised): 13 s (bands at 36 k-points) and 16 s (bands at 109 k-points) on 16 vCPUs (Intel Xeon).", "Together these used 61 vCPU-minutes."]}}